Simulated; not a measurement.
{"formula": "Sr5InGa4", "space_group": "P4/mmm", "property": "magnetic moments under pressure", "method": {"name": "r²SCAN, from cells of slightly less and more volume with the shape and atoms relaxed, at 0 K", "program": "dft", "known_error": "In our tests of r²SCAN on three strongly magnetic metals, the net moment's fall with pressure was within 12% of the measured one in two of them, but three times too small in YFe₂, and in 29 crystals whose d ln m/d ln V was 1 or more, another meta-GGA found no magnetic order in half, and typically differed by a factor of two in the rest."}, "caution": "The crystal's structure or ground state is in some doubt; see the notes after the results.", "structure": {"cell": {"a": 3.921, "c": 19.713}, "sites": [["Sr", "1a", 0, 0, 0], ["Sr", "2g", 0, 0, 0.1965], ["Sr", "2g", 0, 0, 0.392], ["In", "1d", 0.5, 0.5, 0.5], ["Ga", "2h", 0.5, 0.5, 0.0986], ["Ga", "2h", 0.5, 0.5, 0.2945]], "relaxed_in": "r²SCAN", "starting_structure": "a calculated one from the Alexandria database"}, "values": {"log_moment_slope_with_log_volume": 5.14, "hydrostatic_bulk_modulus_GPa": 28.5}, "ground_state": {"method": "r²SCAN", "program": "dft", "energy_above_hull_meV_per_atom": 92, "magnetic_order": "antiferromagnetic"}, "notes_on_the_results": {"notes": ["With 2% less and more volume (steps of 0.02 in ln V), and the shape and atoms relaxed, in the same magnetic order, the pressure changes by +0.59 and −0.55 GPa, which is a bulk modulus of 28.5 GPa. Each 1% of volume changes a by 0.34% and c by 0.32%.", "The integral of the spin density's size, which is 0.31 μB per atom, changes by −11.46% when squeezed and by +9.10% when stretched, so d ln m/d ln V is 5.14.", "The remaining notes are on the crystal's structure and ground state.", "Only some starts reach its moments, and DFT often gives such a metal moments that the real one lacks, so this one's may not be real."]}, "run_times": {"this_property": ["r²SCAN relaxation in a fixed cell, 7 runs (20 atoms, 243 k-points, spin-polarised): from 31 s (1 step) to 1.9 min (3 steps) on 16 vCPUs, summing to 8.5 min."]}}